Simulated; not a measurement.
{"formula": "Sc2ZrIn3", "space_group": "P4/mmm", "property": "plasma frequency and Fermi velocity", "method": {"name": "r²SCAN", "program": "The DFT code and BoltzTraP2 26.3.1", "known_error": "In our tests on 28 metals, its plasma frequencies missed the measured ones by 13% in the median and were mostly too high, most of all in the magnets Fe and FeSn, at 1.7 and 2.6 times the measured."}, "notes": ["BoltzTraP2 interpolated the bands from 162 irreducible k-points. The sums over the Fermi surface are at 300 K, without spin–orbit coupling. The plasma frequency is Drude's, unscreened. All electrons are taken to have one mean free path λ, which isn't calculated. Correlations that make electrons heavier are left out.", "These are the figures of the magnetic order that is given, and can change much with that order.", "The remaining notes are on the crystal's structure and ground state.", "r²SCAN can give a metal moments that are too large, or that the real one lacks, and can choose the wrong order."], "caution": "The crystal's structure or ground state is in some doubt; see the notes after the results.", "values": {"plasma_frequency_eV": 3.81, "rms_fermi_velocity_1e5_m_per_s": 4.57, "resistivity_times_mean_free_path_1e-16_ohm_m2": 16.8, "lowest_plasma_frequency_eV": 2.99, "highest_plasma_frequency_eV": 4.16, "resistivity_times_mean_free_path_along_best_axis_1e-16_ohm_m2": 14.2, "resistivity_times_mean_free_path_along_worst_axis_1e-16_ohm_m2": 26.2}, "structure": {"cell": {"a": 3.164, "c": 13.251}, "sites": [["Sc", "2g", 0, 0, 0.332], ["Zr", "1a", 0, 0, 0], ["In", "1d", 0.5, 0.5, 0.5], ["In", "2h", 0.5, 0.5, 0.1669]], "relaxed_in": "r²SCAN", "starting_structure": "a calculated one from the Alexandria database"}, "ground_state": {"method": "r²SCAN", "program": "dft", "energy_above_hull_meV_per_atom": 1, "magnetic_order": "antiferromagnetic", "kind_of_order_is_decided_in_this_method": false}, "notes_on_the_results": {"notes": ["The plasma frequency is 4.16 eV in the ab plane and 2.99 along c, with a root mean square of 3.81. On their own k-mesh, these sums have 0.59 states per eV and atom at the Fermi level.", "The resistivity times λ is 14.2 × 10⁻¹⁶ Ω m² in the ab plane and 26.2 along c, with a harmonic mean of 16.8.", "The remaining notes are on the crystal's structure and ground state.", "The magnetic order is undecided, since the lowest states are too close to rank with confidence."]}, "run_times": {"this_property": ["r²SCAN single point with band energies, 3 runs (6 atoms, 676 k-points, spin-polarised): from 15 s (bands at 77 k-points) to 23 s (bands at 320 k-points) on 16 vCPUs (AMD EPYC), summing to 54 s.", "BoltzTraP2, band interpolation and Boltzmann transport, 2 runs (6 atoms, 10 bands): 12 s (77 irreducible k-points) and 15 s (162 irreducible k-points) on 4 vCPUs (Intel Xeon).", "Together these used 16 vCPU-minutes."]}}